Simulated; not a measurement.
{"formula": "Mn2VCl6", "space_group": "C2/m", "property": "band gap", "method": {"name": "HSE06, without phonons or spin–orbit coupling", "program": "dft", "known_error": "In our tests on 44 magnetic insulators of 3d metals, HSE06 missed the measured gap, mostly an edge of absorption, by 0.7 eV on average, and was usually too wide."}, "notes": ["Whether the gap is direct is judged in the zone of the magnetic cell, which is twice as large as the crystal's primitive cell and folds its bands.", "Excitations within a partly filled d shell can absorb light far below this gap.", "The remaining notes are on the crystal's structure and ground state.", "r²SCAN+U+rVV10 can choose the wrong magnetic order, or give one to a crystal that really has none."], "caution": "The crystal's structure or ground state is in some doubt; see the notes after the results.", "values": {"band_gap_eV": 3.61, "gap_type": "indirect, but nearly direct", "least_direct_gap_eV": 3.62, "sizes_of_the_largest_moments_within_atomic_spheres_μB": {"Mn": 4.5, "V": 2.5}}, "structure": {"cell": {"a": 15.672, "b": 3.668, "c": 7.181, "beta": 101.99}, "sites": [["Mn", "4i", 0.3345, 0, 0.67], ["V", "2a", 0, 0, 0], ["Cl", "4i", 0.1628, 0, 0.0848], ["Cl", "4i", 0.1684, 0, 0.5759], ["Cl", "4i", 0.4997, 0, 0.7624]], "relaxed_in": "r²SCAN+U+rVV10 (U = 1.7 eV on Mn and 1 eV on V)", "starting_structure": "a calculated one from the Alexandria database"}, "ground_state": {"method": "r²SCAN+U+rVV10", "program": "dft", "energy_above_hull_meV_per_atom": 0, "band_gap_eV": 2.83, "magnetic_order": "antiferromagnetic", "kind_of_order_is_decided_in_this_method": false}, "notes_on_the_results": {"notes": ["The remaining notes are on the crystal's structure and ground state.", "The magnetic order is undecided, since the lowest states are too close to rank with confidence.", "The gap depends on the order: in r²SCAN+U+rVV10 and on the same k-points, another state, with a net moment of 7.0 μB per formula unit, has a gap that is 0.09 eV narrower."]}, "run_times": {"this_property": ["HSE06 single point with band energies (18 atoms, 24 k-points, bands at 1 k-point, spin-polarised): 36 s on 16 vCPUs (Intel Xeon)."]}}